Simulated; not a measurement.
{"formula": "Rb2Bi(ClO4)5", "space_group": "P-1", "property": "refractive index and optical absorption", "method": {"name": "r²SCAN by independent particles, moved to HSE06's gap, without excitons, local fields, phonons or spin–orbit coupling", "program": "dft", "known_error": "In our tests on 54 crystals with direct gaps over 1.2 eV, it missed the refractive index measured below the gap by 3% on average, while Abbe numbers were about a quarter too high, and absorption near the edge was often only half the measured."}, "notes": ["If p, d or f levels of Bi form a band edge, spin–orbit coupling mixes them, which can brighten a weak or forbidden transition, though not one that parity forbids.", "The onsets share the error of HSE06's gap. In our tests on 56 compounds of Tl, Pb or Bi, HSE06 without spin–orbit coupling missed the measured gap by 0.5 eV on average, and was usually too wide.", "Coordinates of k are in the reciprocal axes of the conventional cell.", "The remaining notes are on the crystal's structure and ground state.", "With spin–orbit coupling a gap in r²SCAN is usually too narrow, so it needn't be nearer the real one than the gap without."], "caution": "Some of these results are doubtful; see the notes after them.", "values": {"refractive_index_at_long_wavelengths": 1.63, "electronic_permittivity": 2.66, "refractive_index_at_589_nm": 1.65, "refractive_index_at_589_nm_by_polarisation": {"at 29° from b": 1.63, "at 60° from c": 1.65, "at 30° from c": 1.66}, "birefringence_at_long_wavelengths": 0.029, "birefringence_at_589_nm": 0.031, "abbe_number": 54, "onset_of_direct_absorption_at_1_per_μm_eV": 6.13, "onset_above_band_gap_eV": 0.05, "onset_of_direct_absorption_at_10_per_μm_eV": 6.4, "direct_absorption_at_589_nm_per_μm": 0, "efficiency_of_an_ideal_solar_cell_0.5_μm_thick_by_direct_absorption_percent": 0.0}, "structure": {"cell": {"a": 8.044, "b": 10.397, "c": 11.652, "alpha": 94.92, "beta": 110.3, "gamma": 104.35}, "sites": [["Rb", "2i", 0.0674, 0.3861, 0.2912], ["Rb", "2i", 0.408, 0.0344, 0.2646], ["Bi", "2i", 0.244, 0.2808, 0.7812], ["Cl", "2i", 0.0502, 0.7067, 0.0834], ["Cl", "2i", 0.1304, 0.8015, 0.4545], ["Cl", "2i", 0.2079, 0.9668, 0.8701], ["Cl", "2i", 0.4058, 0.3043, 0.5649], ["Cl", "2i", 0.487, 0.3969, 0.1417], ["O", "2i", -0.0025, 0.1894, 0.8439], ["O", "2i", 0.0133, 0.1294, 0.5987], ["O", "2i", 0.0171, 0.9176, 0.7874], ["O", "2i", 0.0285, 0.2868, 0.0452], ["O", "2i", 0.0324, 0.4224, 0.8924], ["O", "2i", 0.0581, 0.6679, 0.3749], ["O", "2i", 0.152, 0.7914, 0.5801], ["O", "2i", 0.2297, 0.0179, 0.9934], ["O", "2i", 0.2476, 0.7424, 0.1294], ["O", "2i", 0.285, 0.3831, 0.5811], ["O", "2i", 0.3018, 0.877, 0.4496], ["O", "2i", 0.3036, 0.0825, 0.8204], ["O", "2i", 0.3029, 0.8678, 0.8665], ["O", "2i", 0.3118, 0.5605, 0.8185], ["O", "2i", 0.3246, 0.2237, 0.4422], ["O", "2i", 0.4059, 0.3186, 0.0153], ["O", "2i", 0.4142, 0.2138, 0.6577], ["O", "2i", 0.4129, 0.6096, 0.4102], ["O", "2i", 0.4307, 0.3157, 0.2224], ["O", "2i", 0.4279, 0.5183, 0.1433]], "relaxed_in": "r²SCAN", "starting_structure": "a calculated one from the Materials Project"}, "ground_state": {"method": "r²SCAN", "program": "dft", "energy_above_hull_meV_per_atom": 132, "magnetic_order": "none"}, "notes_on_the_results": {"notes": ["Every transition is moved up by 1.11 eV, which makes the least direct gap 6.08 eV, as in HSE06. That is also its band gap.", "The transition across r²SCAN's least direct gap, at the zone-boundary point k = (0.5, 0, 0), is forbidden or nearly so: its Kane energy 2|p|²/m is under 0.01 eV. The first transition at that point whose mean Kane energy is 1 eV or more lies 1.30 eV higher.", "The polarisations' onsets lie close together: their spread, from where one reaches 1 per μm to where all do, is 0.08 eV.", "Up to 13 eV, the mean ε₂, smoothed by 0.1 eV, has peaks of 1.4 at 6.6 eV, 1.4 at 7.4 eV, 1.9 at 8.8 eV and 3.6 at 10.2 eV.", "Spin–orbit coupling, which is left out, narrows the least direct gap by 1.22 eV, and may move the onsets by as much.", "The remaining notes are on the crystal's structure and ground state.", "The ground state's band edges weren't searched for again with spin–orbit coupling, so its gap with that may be too wide.", "Without spin–orbit coupling, a wide gap in r²SCAN of an oxide of Bi is typically within about 10% of the measured edge of absorption."]}, "run_times": {"this_property": ["HSE06 single point with band energies (56 atoms, 8 k-points, bands at 4 k-points): 36 s on 32 vCPUs (AMD EPYC).", "r²SCAN single point with independent-particle optics (56 atoms, 24 k-points, 367 bands, k·p interpolation between the k-points): 2.0 min on 16 vCPUs (Intel Xeon).", "r²SCAN single point with independent-particle optics (56 atoms, 24 k-points, 1 k-point for the optics, 110 empty bands): 32 s on 16 vCPUs (AMD EPYC).", "Together these used 59 vCPU-minutes."]}}